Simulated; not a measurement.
{"formula": "Sr3P14", "space_group": "P2_1/c", "property": "Seebeck coefficient against doping and temperature", "of": {"carriers": "holes"}, "method": {"name": "Boltzmann equation at a constant relaxation time, on r²SCAN's bands with spin–orbit coupling", "program": "The DFT code and BoltzTraP2 26.3.1", "known_error": "In our only tests with gaps over 1 eV in r²SCAN, on three oxides and TiCoSb, whose gaps reach 2.2 eV, it fell short of all 14 measured coefficients, typically by a third. Our checks add no k-points between the lines that a note describes, so a value can occasionally be off by several times what they show, above all where many bands cross near an edge, as in a supercell."}, "notes": ["Each mass is that of one parabolic band with as many holes and the same conductivity or Seebeck coefficient.", "The values without an axis are for grains of all orientations side by side. In so low a symmetry the axes are the conductivity's principal ones, which are found anew at each doping and temperature.", "While one sign of carrier conducts, the coefficient depends on how the relaxation time changes with energy, and not on its length. The second set of values has scattering in proportion to the density of states, which in doped crystals missed measurements by more, nearly always falling short, and sometimes had the wrong sign.", "Doping only moves the Fermi level in the static crystal's bands, which is crude at 10²¹ per cm³. Phonon drag and polarons are left out, and whether the crystal can be so doped or so heated isn't calculated.", "The remaining notes are on the crystal's structure and ground state.", "The gap in r²SCAN is typically 20 to 30% too narrow, by our tests."], "caution": "Some of these results are doubtful; see the notes after them.", "structure": {"cell": {"a": 6.386, "b": 12.804, "c": 11.782, "beta": 122.72}, "sites": [["Sr", "2a", 0, 0, 0], ["Sr", "4e", 0.1954, 0.1578, 0.3872], ["P", "4e", 0.0273, 0.1472, 0.6461], ["P", "4e", 0.2454, 0.2273, 0.1376], ["P", "4e", 0.2526, 0.0021, 0.684], ["P", "4e", 0.2792, 0.0822, 0.859], ["P", "4e", 0.3796, 0.7079, 0.7287], ["P", "4e", 0.3888, 0.6758, 0.5485], ["P", "4e", 0.4266, 0.5516, 0.8186]], "relaxed_in": "r²SCAN", "starting_structure": "a calculated one from the Materials Project"}, "values": {"net_doping_per_cm3": [1e+18, 1e+19, 1e+20, 1e+21], "seebeck_coefficient_microvolt_per_K": {"300 K": [688, 490, 295, 118], "600 K": [763, 564, 367, 172], "900 K": [798, 599, 401, 204]}, "seebeck_coefficient_with_scattering_by_density_of_states_microvolt_per_K": {"300 K": [616, 419, 226, 80], "600 K": [723, 525, 328, 148], "900 K": [775, 577, 379, 188]}, "seebeck_coefficient_by_axis_microvolt_per_K": {"best conducting": {"300 K": [665, 467, 273, 104], "600 K": [754, 555, 358, 175], "900 K": [799, 600, 403, 208]}, "second": {"300 K": [709, 511, 313, 120], "600 K": [772, 574, 375, 171], "900 K": [794, 596, 397, null]}, "third": {"300 K": [703, 505, 310, 135], "600 K": [765, 567, 368, 170], "900 K": [799, 601, 402, 205]}}, "conductivity_over_relaxation_time_1e18_per_ohm_m_s": {"300 K": [0.012, 0.12, 1.1, 8.9], "600 K": [0.0079, 0.079, 0.78, 6.9], "900 K": [0.0062, 0.062, 0.61, 5.6]}, "conductivity_over_relaxation_time_by_axis_1e18_per_ohm_m_s": {"best conducting": {"300 K": [0.015, 0.15, 1.4, 9.8], "600 K": [0.009, 0.09, 0.88, 7.6], "900 K": [0.0069, 0.069, 0.69, 6.4]}, "second": {"300 K": [0.0098, 0.098, 0.98, 8.7], "600 K": [0.0074, 0.074, 0.73, 6.6], "900 K": [0.0059, 0.059, 0.58, 5.3]}, "third": {"300 K": [0.0097, 0.097, 0.95, 8.2], "600 K": [0.0073, 0.073, 0.72, 6.4], "900 K": [0.0057, 0.057, 0.57, 5.2]}}, "undoped_seebeck_coefficient_microvolt_per_K": {"900 K": -588}, "undoped_seebeck_coefficient_with_scattering_by_density_of_states_microvolt_per_K": {"900 K": -800}, "undoped_seebeck_coefficient_by_axis_microvolt_per_K": {"best conducting": {"900 K": -864}, "second": {"900 K": -348}, "third": {"900 K": null}}, "undoped_conductivity_over_relaxation_time_1e18_per_ohm_m_s": {"900 K": 4.2e-05}, "undoped_conductivity_over_relaxation_time_by_axis_1e18_per_ohm_m_s": {"best conducting": {"900 K": 6.9e-05}, "second": {"900 K": 3.3e-05}, "third": {"900 K": 2.3e-05}}, "undoped_carriers_of_each_sign_per_cm3": {"900 K": 1800000000000000.0}, "fermi_level_below_the_valence_band_top_eV": {"300 K": [-0.14, -0.08, -0.02, 0.06], "600 K": [-0.35, -0.23, -0.11, 0.02], "900 K": [-0.58, -0.4, -0.22, -0.03]}, "conductivity_mass_in_electron_masses": {"300 K": [2.4, 2.4, 2.5, 3.2], "600 K": [3.6, 3.6, 3.6, 4.1], "900 K": [4.5, 4.6, 4.6, 5.0]}, "seebeck_mass_in_electron_masses": {"300 K": [4.5, 4.5, 4.6, 4.4], "600 K": [4.0, 4.0, 4.0, 3.8], "900 K": [3.5, 3.5, 3.5, 3.3]}, "highest_power_factor_over_relaxation_time_1e10_W_per_m_K2_s": {"300 K": 14, "600 K": 21, "900 K": 23}, "doping_at_that_power_factor_per_cm3": {"300 K": 5e+20, "600 K": 9e+20, "900 K": 1e+21}, "seebeck_coefficient_at_that_power_factor_microvolt_per_K": {"300 K": 171, "600 K": 185, "900 K": 204}, "gap_of_these_bands_eV": 2.09}, "ground_state": {"method": "r²SCAN", "program": "dft", "energy_above_hull_meV_per_atom": 3, "magnetic_order": "none"}, "notes_on_the_results": {"notes": ["The bands have a gap of 2.09 eV, against a gap of 2.10 eV without spin–orbit coupling.", "The sums count the calculated bands' states within 1.2 eV of the band edges, with BoltzTraP2's limit on the Fermi function's argument (fd._FD_XMAX) set to 60. For the second set, our script finds the mean squared velocity at each energy in bins of 0.005 meV, on up to eight randomly shifted k-meshes.", "BoltzTraP2 interpolated the bands from 1,198 k-points that symmetry leaves distinct, and misses further points near the edges by about 2 meV. The crystal's lattice planes lie up to 12.8 Å apart, so each k-point near a band edge was put on a line of 16 across the zone, at right angles to those planes. As a check, the sums were repeated with lines of half as many, and with a Fourier series that is smoother from one line to the next, each time with other random shifts. That changes the given tables of Seebeck coefficients and conductivities by 5% or less, with a coefficient's size taken as at least 86 μV/K and at most 500. Any that it changes by over 5%, or doesn't give, is null, as is an axis's coefficient wherever its conductivity is. So is any mass or power factor that rests on one, or itself changes by over 10%, or whose best doping isn't settled.", "The undoped values hang on the gap, and the coefficient above all on the assumption that electrons and holes have the same relaxation time. At 900 K they hold only for a perfect crystal, since a real one's defects can outnumber so few carriers. At 300 and 600 K so few carriers cross the gap that they aren't given.", "The highest power factor is sought among the dopings of 10¹⁷ to 10²¹ per cm³ that give the coefficient the carriers' own sign, and leave the Fermi level within 0.5 eV of the gap. At 900 K it is still rising at one of those limits."]}, "run_times": {"this_property": ["r²SCAN+SOC single point with band energies, 5 runs (34 atoms, 12 k-points): from 43 s (bands at 20 k-points) to 3.7 min (bands at 132 k-points) on 16 vCPUs (AMD EPYC), summing to 11 min.", "r²SCAN+SOC single point with band energies, 5 runs (34 atoms, 12 k-points): from 6.4 min to 11 min (both of those: bands at 169 k-points) on 16 vCPUs (Intel Xeon), summing to 45 min.", "BoltzTraP2, band interpolation and Boltzmann transport, 3 runs (34 atoms, 32 bands): from 29 s (664 irreducible k-points) to 39 s (1,198 irreducible k-points) on 4 vCPUs (AMD EPYC), summing to 99 s.", "Together these used 15 vCPU-hours."]}}